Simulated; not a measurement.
{"formula": "Sc2GeTe", "space_group": "R-3m", "property": "Bader charges", "method": {"name": "r²SCAN, with Bader's analysis of the density", "program": "our DFT code", "known_error": "In our tests on over 100 crystals, our DFT code's and VASP's mean charges of an element differed by 0.01 e in the median, and by about 0.3 e at most, in perchlorates, where our DFT code's match a calculation with all the electrons."}, "notes": ["A Bader charge is not an oxidation state: in a salt it's usually smaller, and in an alloy it also counts how the atoms share the space.", "Our own script averages the atoms' charges, and gives any maximum of the density on a bond between two like atoms of a non-metal or metalloid to those atoms.", "Electrons between the atoms, as in an electride, count as an atom's unless the density has a maximum there.", "The values leave out spin–orbit coupling."], "caution": "The crystal's structure or ground state is in some doubt; see the notes after the results.", "values": {"mean_charges_e": {"Sc": 1.6, "Ge": -1.91, "Te": -1.3}, "mean_basin_volumes_Å3": {"Sc": 12.0, "Ge": 32.3, "Te": 37.4}}, "structure": {"cell": {"a": 4.013, "c": 20.126}, "sites": [["Sc", "6c", 0, 0, 0.2612], ["Ge", "3a", 0, 0, 0], ["Te", "3b", 0, 0, 0.5]], "relaxed_in": "r²SCAN", "starting_structure": "a calculated one from the Alexandria database"}, "ground_state": {"method": "r²SCAN", "program": "our DFT code", "energy_above_hull_meV_per_atom": 20, "magnetic_order": "none"}, "notes_on_the_results": {"notes": ["The remaining notes are on the crystal's structure and ground state.", "The crystal lies 20 meV per atom above another structure of this formula, one built by analogy with a form of Sc₂CTe, in space group P6_3/mmc."]}, "run_times": {"this_property": ["Our DFT code, r²SCAN single point with Bader charges (4 atoms, 2,704 k-points): 17 s on 4 vCPUs (AMD EPYC)."]}}